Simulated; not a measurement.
{"formula": "K4Nb6O17", "space_group": "Pnma", "property": "the band gap in LAK, TASK, mTASK or HLE17, semilocal stand-ins for a hybrid", "method": {"name": "a meta-GGA made for gaps, starting from the crystal as relaxed in r²SCAN", "program": "VASP 6.6.1", "settings": {"functional": "TASK"}, "run_in": "TASK", "in_general": "Each meta-GGA is self-consistent on the ground state's structure and magnetic order, without spin–orbit coupling. Against measured gaps, our mean signed errors for s–p semiconductors and for insulators over 4.5 eV were: TASK +0.1 and −0.5 eV, mTASK +0.4 and +0.5, LAK −0.2 and −2.4, HLE17 −0.3 and −1.7, and r²SCAN −0.6 and −2.5. All were low for oxides with empty d shells, and TASK averaged −0.7 in oxides and fluorides. VASP gives the levels, and our own scripts find the band edges. Any check in GPAW calls Libxc through a wrapper of our own for LAK and HLE17, and makes some of its PAW files afresh."}, "values": {"band_gap_in_TASK_in_eV": 3.79, "excess_of_the_least_direct_gap_over_the_band_gap_in_TASK_in_eV": 0}, "structure": {"cell": {"a": 33.088, "b": 7.829, "c": 6.496}, "sites": [["K", "4c", 0.0192, 0.25, 0.2214], ["K", "4c", 0.084, 0.25, 0.6629], ["K", "4c", 0.2174, 0.25, 0.3479], ["K", "4c", 0.281, 0.25, 0.8466], ["Nb", "4c", 0.4051, 0.25, 0.3574], ["Nb", "4c", 0.4514, 0.25, 0.8143], ["Nb", "8d", 0.1259, 0.0069, 0.2341], ["Nb", "8d", 0.1748, 0.0025, 0.7907], ["O", "4c", 0.0036, 0.25, 0.6286], ["O", "4c", 0.1199, 0.25, 0.211], ["O", "4c", 0.1694, 0.25, 0.7727], ["O", "4c", 0.3424, 0.25, 0.2813], ["O", "4c", 0.3805, 0.25, 0.6946], ["O", "4c", 0.4296, 0.25, 0.1056], ["O", "4c", 0.4545, 0.25, 0.5107], ["O", "8d", 0.068, 0.5118, 0.3057], ["O", "8d", 0.1087, 0.5125, 0.9091], ["O", "8d", 0.1488, 0.0033, 0.4937], ["O", "8d", 0.1793, 0.5018, 0.0889], ["O", "8d", 0.2255, 0.5238, 0.707]], "relaxed_in": "r²SCAN", "starting_structure": "a measured one from the Crystallography Open Database"}, "notes_on_the_results": {"notes": ["Band gap in TASK, by VASP, on the structure that r²SCAN gave: 3.79 eV, direct, at Γ.", "Band gap in r²SCAN itself, by our DFT code in the ground state: 3.31 eV, direct, at Γ."]}, "run_times": {"this_calculation": ["VASP, TASK ground state and band-edge search (108 atoms, 12 k-points): 3.0 h on 60 vCPUs (AMD EPYC)."]}}